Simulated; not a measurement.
{"property": "binding energies and charge levels of a defect pair", "host": "cuprite Cu₂O", "formula": "Cu2O", "space_group": "Pn-3m", "defect": "Cl on a site of O next to Mg on a site of Cu", "symbol": "Cl_O–Mg_Cu", "method": "The defects' values and the gaps are calculated by DFT, and not measured. The main ones are the hybrid HSE06's, with r²SCAN's beside them where those were obtained. The program is the DFT code, a plane-wave PAW code, at 420 eV, with one mean-value k-point in each supercell. In every functional the cell is held at r²SCAN's lattice, and the host's sites and the distances between them are r²SCAN's. At each charge r²SCAN relaxed many starts in the small cell (sites, bonds made or broken, spins and random moves), and the best of those in the main cell. HSE06 then relaxed the best few at the charges that might be stable, with further starts where a carrier might settle on one atom. Charged cells have Kumagai and Oba's correction (Phys. Rev. B 89, 195205), by our own code, with the static permittivity. Band edges are the perfect crystal's in the same functional, a hybrid's from a coarse mesh plus r²SCAN's change to a fine one, and they aren't shifted to the measured gap. As a check of the size, r²SCAN's lowest structures were relaxed again in the large cell. There is no spin–orbit coupling, dispersion term or vibrational energy. Each run's spin is collinear and fixed. Open shells with no net spin were tried only on dangling bonds in a covalent crystal, or where some moments had turned over by themselves. Holes on separate anions were mostly tried only with parallel spins, so their net spin is undecided.", "known_error": "Against 60 measured levels of pairs, most of them in Si and none a deep one in an oxide, this method's HSE06 missed by 0.09 eV on average and by at most 0.42, so close levels or spins may be in the wrong order, and 14 of the 60 came out metastable or at or beyond a band's edge. Against 18 measured binding energies HSE06 missed by 0.21 eV on average and by at most 0.74, nearly always binding too strongly. Other functionals' values weren't checked against measurements. Levels in wide-gap oxides and nitrides are probably less sure, since they move with the share of exact exchange. The large cell moved about 95% of r²SCAN's levels and bindings by 0.09 eV or less, though it tends to move a layered host's further. Searching 61 defects again, with three times the random moves, found a lower state in HSE06 for 5 of them, by 0.2 to 0.5 eV, and at 7 of 183 stable charges.", "definitions": "The two parts are nearest neighbours of their kinds of site, and an interstitial lies beside its partner or on an atom beside it. A binding energy is the separate parts' energy less the pair's, so it's positive where they attract. At a fixed charge the parts share it in the cheapest way that their counted states allow, which may leave a hole (h⁺) or an electron (e⁻) to the crystal. At a given Fermi level each has its own stable charge, and electrons come and go at that level. A neutral defect is the lowest of its neutral state and its charged ones with their carriers given to the crystal, at the band's edge or self-trapped. Each charge has the lowest sites, shape and spin that were found for it, so a level may join states on unlike sites. Levels are thermodynamic. Stable charges, structures and unlabelled values are HSE06's. A level at or just beyond an edge is of a localised state, and may lie inside the real gap, above all where HSE06's is too narrow. Another functional's values are for the same charges, from its own valence band, and may lie outside its own gap. They're left out where no such state was obtained in it, or its lowest isn't counted. A state isn't counted if a carrier has over 30% of its weight spread on the far half of the atoms, so shallow, hydrogen-like levels are missing, and such a donor or acceptor shows as charged across the gap. Nor is one in which the host breaks down at an extreme charge, by joining its anions with more holes than the parts bring or by further atoms leaving their sites, though most that have a milder charge's shape do count, as do most pairs with v_O at +2. Such states weren't searched in full. A state's energy is its cell's less the perfect cell's, with its electrons exchanged at the valence band's top and no reservoir for its atoms. Its nearest atoms are in Å from its middle. An atom's moment is the spin in its share of the cell, which can be a neighbour's dangling bond's. A small v is a vacancy.", "notes_with_values_in_HSE06_unless_they_name_another_method": ["Some of these results are doubtful; see the notes after them."], "band_gap_eV": {"HSE06": 2.03, "r2SCAN": 0.79}, "binding_energies": {"at_fixed_charge": [{"reaction": "Cl_O(+1) + Mg_Cu(+1) → Cl_O–Mg_Cu(+2)", "binding_eV": {"HSE06": -0.19, "r2SCAN": -0.02, "r2SCAN_in_the_large_cell": 0.04}}, {"reaction": "Cl_O(0) + Mg_Cu(+1) → Cl_O–Mg_Cu(+1)", "binding_eV": {"HSE06": 0.5, "r2SCAN": 0.47, "r2SCAN_in_the_large_cell": 0.45}}, {"reaction": "Cl_O(-1) + Mg_Cu(+1) → Cl_O–Mg_Cu(0)", "binding_eV": {"HSE06": 0.91, "r2SCAN": 0.94, "r2SCAN_in_the_large_cell": 0.92}}, {"reaction": "Cl_O(-1) + Mg_Cu(0) → Cl_O–Mg_Cu(-1)", "binding_eV": {"HSE06": 0.72, "r2SCAN": 0.59, "r2SCAN_in_the_large_cell": 0.56}}], "by_fermi_level_in_HSE06": [{"fermi_level": "the valence band's top", "reaction": "Cl_O(+1) + Mg_Cu(+1) → Cl_O–Mg_Cu(+2)", "binding_eV": {"HSE06": -0.19}}, {"fermi_level": "mid-gap", "reaction": "Cl_O(+1) + Mg_Cu(+1) + 2 e⁻ → Cl_O–Mg_Cu(0)", "binding_eV": {"HSE06": 0.4}}, {"fermi_level": "the conduction band's bottom", "reaction": "Cl_O(-1) + Mg_Cu(-1) → Cl_O–Mg_Cu(-1) + e⁻", "binding_eV": {"HSE06": 0.51}}], "between_neutral_defects_in_HSE06": {"binding_eV": {"HSE06": 1.33}, "with_their_carriers_in_the_crystal": []}}, "stable_charges_in_HSE06": [2, 1, 0, -1], "charge_transition_levels": [{"transition": "(+2/+1)", "above_valence_band_eV": {"HSE06": 0.7, "r2SCAN": -0.46, "r2SCAN_in_the_large_cell": -0.42}, "below_conduction_band_in_HSE06_eV": 1.33}, {"transition": "(+1/0)", "above_valence_band_eV": {"HSE06": 0.74, "r2SCAN": -0.07, "r2SCAN_in_the_large_cell": 0.08}, "below_conduction_band_in_HSE06_eV": 1.29}, {"transition": "(0/-1)", "above_valence_band_eV": {"HSE06": 1.76, "r2SCAN": 0.95, "r2SCAN_in_the_large_cell": 0.98}, "below_conduction_band_in_HSE06_eV": 0.27}], "parts_alone": {"Cl_O": {"stable_charges_in_HSE06": [1, -1], "charge_transition_levels": [{"transition": "(+1/-1)", "above_valence_band_eV": {"HSE06": 1.27, "r2SCAN": 0.21, "r2SCAN_in_the_large_cell": 0.27}, "below_conduction_band_in_HSE06_eV": 0.76}], "levels_of_metastable_charges_between": [{"transition": "(+1/0)", "above_valence_band_eV": {"HSE06": 1.39, "r2SCAN": 0.02, "r2SCAN_in_the_large_cell": -0.01}, "below_conduction_band_in_HSE06_eV": 0.64}, {"transition": "(0/-1)", "above_valence_band_eV": {"HSE06": 1.14, "r2SCAN": 0.4, "r2SCAN_in_the_large_cell": 0.55}, "below_conduction_band_in_HSE06_eV": 0.89}]}, "Mg_Cu": {"stable_charges_in_HSE06": [1, 0, -1], "charge_transition_levels": [{"transition": "(+1/0)", "above_valence_band_eV": {"HSE06": 1.57, "r2SCAN": 0.6, "r2SCAN_in_the_large_cell": 0.62}, "below_conduction_band_in_HSE06_eV": 0.46}, {"transition": "(0/-1)", "above_valence_band_eV": {"HSE06": 1.83, "r2SCAN": 0.83, "r2SCAN_in_the_large_cell": 0.82}, "below_conduction_band_in_HSE06_eV": 0.2}]}}, "states": [{"method": "HSE06", "charge": 2, "stable_for_fermi_levels_eV": [0.0, 0.7], "net_spin_μB": 0, "structure": "One Cu lies between the sites, with 3 O at 2.03 to 2.62 Å, 4 Cu at 2.33 to 2.55 Å and 1 Mg at 2.64 Å. One Cl lies on a 4-fold site of O, with 3 Cu at 2.15 to 2.18 Å and 1 Mg at 2.47 Å. One Mg lies between the sites, with 3 O at 1.92 to 2.02 Å, 1 Cl at 2.47 Å and 1 Cu at 2.57 Å. A 2-fold site of Cu is empty, 4.07 Å from the Cu, 1.59 Å from the Cl and 1.57 Å from the Mg. A 2-fold site of Cu is empty, 1.12 Å from the Cu, 3.39 Å from the Cl and 1.52 Å from the Mg. The two empty sites are 3.00 Å apart.", "energy_eV": {"HSE06": 4184.263}, "of_which_Kumagai_Oba_correction_eV": 0.828, "nearest_atoms": ["Cu 1.60 -0.02 -1.70", "Cl -1.92 -0.76 0.49", "Mg 0.25 0.43 0.52", "O 1.85 -0.72 0.28", "O -0.02 1.16 -1.34", "O 0.10 1.23 2.26", "Cu -3.15 -2.09 1.66", "Cu -3.30 0.34 -0.75", "Cu -1.03 -2.20 -0.88", "Cu 3.48 0.13 -3.07", "Cu 1.25 -2.06 -3.05", "Cu 0.94 2.26 -2.58", "Cu 3.07 -1.83 -0.67", "Cu 1.23 2.55 1.57"], "next_state_found": {"method": "HSE06", "higher_by_eV": {"HSE06": 0.04}, "net_spin_μB": 0, "structure": "One Cl lies 0.39 Å from a 4-fold site of O, with 4 Cu at 2.15 to 2.68 Å and 1 Mg at 2.70 Å. One Mg lies between the sites, with 3 O at 1.91 to 2.06 Å and 1 Cl at 2.70 Å. One Cu lies between the sites, with 2 O at 1.95 to 1.98 Å, 4 Cu at 2.42 to 2.44 Å and 1 Cl at 2.68 Å. A 2-fold site of Cu is empty, 1.45 Å from the Cl, 2.04 Å from the Mg and 1.63 Å from the Cu. A 2-fold site of Cu is empty, 3.31 Å from the Cl, 1.07 Å from the Mg and 4.32 Å from the Cu. The two empty sites are 3.00 Å apart."}}, {"method": "HSE06", "charge": 1, "stable_for_fermi_levels_eV": [0.7, 0.74], "net_spin_μB": 1, "structure": "One Cu lies between the sites, with 1 O at 2.03 Å, 1 Cl at 2.16 Å and 5 Cu at 2.40 to 2.53 Å. One Mg lies between the sites, with 3 O at 1.94 to 2.06 Å and 1 Cl at 2.48 Å. One Cl lies between the sites, with 3 Cu at 2.16 to 2.66 Å and 1 Mg at 2.48 Å. A 2-fold site of Cu is empty, 1.79 Å from the Cu, 2.02 Å from the Mg and 1.00 Å from the Cl. A 4-fold site of O is empty, 1.64 Å from the Cu, 3.03 Å from the Mg and 1.32 Å from the Cl. A 2-fold site of Cu is empty, 3.61 Å from the Cu, 1.14 Å from the Mg and 3.28 Å from the Cl. Of the host's other atoms, these have drawn together: Cu–Cu from 3.00 to 2.50 Å, Cu–Cu from 3.00 to 2.49 Å and Cu–Cu from 3.00 to 2.49 Å. No atom near it has a moment of 0.1 μB.", "energy_eV": {"HSE06": 4184.968}, "of_which_Kumagai_Oba_correction_eV": 0.203, "nearest_atoms": ["Cu 0.88 -0.42 1.39", "Mg -0.34 1.33 -0.73", "Cl 0.21 -1.08 -0.54", "O -2.09 0.84 -1.45", "Cu -1.39 -2.55 0.24", "O -0.25 2.77 0.56", "Cu -1.45 -0.87 2.10", "O 1.52 1.17 -1.58", "Cu 0.26 -2.68 2.11", "O 1.84 0.67 2.81", "Cu 3.22 -0.30 1.91", "Cu 0.86 2.03 1.87", "Cu 0.74 -0.37 3.92"], "next_state_found": {"method": "HSE06", "higher_by_eV": {"HSE06": 0.08}, "net_spin_μB": 1, "structure": "One Cl lies between the sites, with 1 Mg at 2.33 Å, 6 Cu at 2.38 to 3.07 Å and 1 O at 2.98 Å. One Mg lies between the sites, with 3 O at 1.96 to 2.05 Å and 1 Cl at 2.33 Å. One Cu lies between the sites, with 2 O at 2.05 Å, 4 Cu at 2.32 to 2.56 Å and 1 Mg at 2.64 Å. A 2-fold site of Cu is empty, 1.03 Å from the Cl, 1.49 Å from the Mg and 4.04 Å from the Cu. A 4-fold site of O is empty, 1.10 Å from the Cl, 2.63 Å from the Mg and 4.40 Å from the Cu. A 2-fold site of Cu is empty, 3.65 Å from the Cl, 1.60 Å from the Mg and 1.04 Å from the Cu. Of the host's other atoms, these have drawn together: Cu–Cu from 3.00 to 2.51 Å, Cu–Cu from 3.00 to 2.47 Å and Cu–Cu from 3.00 to 2.49 Å. No atom near it has a moment of 0.1 μB."}}, {"method": "HSE06", "charge": 0, "stable_for_fermi_levels_eV": [0.74, 1.76], "net_spin_μB": 0, "structure": "One O lies between the sites, with 3 Cu at 1.80 to 2.19 Å and 1 Mg at 1.91 Å. One Cl lies between the sites, with 3 Cu at 2.18 to 2.58 Å and 1 Mg at 2.35 Å. One Mg lies 0.89 Å from a 2-fold site of Cu, with 3 O at 1.91 to 2.14 Å and 1 Cl at 2.35 Å. A 4-fold site of O is empty, 1.53 Å from the O, 1.46 Å from the Cl and 2.01 Å from the Mg. A 4-fold site of O is empty, 2.23 Å from the O, 4.78 Å from the Cl and 2.88 Å from the Mg. The two empty sites are 3.68 Å apart. Of the host's other atoms, these have drawn together: Cu–Cu from 3.00 to 2.43 Å, Cu–Cu from 3.00 to 2.49 Å, Cu–Cu from 3.00 to 2.43 Å, Cu–Cu from 3.00 to 2.50 Å and Cu–Cu from 3.00 to 2.46 Å, and 1 more pairs.", "energy_eV": {"HSE06": 4185.704}, "of_which_Kumagai_Oba_correction_eV": 0, "nearest_atoms": ["O -0.10 0.11 0.89", "Cl -1.05 0.80 -1.73", "Mg 0.82 -0.22 -0.74", "Cu 2.41 -0.81 1.32", "Cu 0.44 -0.70 2.85", "Cu 0.50 -2.54 1.18", "Cu 0.37 1.79 1.36", "Cu 2.12 -2.50 2.98", "Cu -1.74 -0.57 1.25", "O 1.21 -1.38 -2.24", "O 2.77 0.50 -0.23", "Cu -2.23 2.44 -0.90", "Cu -2.03 -0.45 -3.74"], "next_state_found": {"method": "HSE06", "higher_by_eV": {"HSE06": 0.09}, "net_spin_μB": 0, "structure": "One O lies between the sites, with 3 Cu at 1.83 to 2.16 Å and 1 Mg at 1.91 Å. One Cl lies between the sites, with 3 Cu at 2.19 to 2.66 Å and 1 Mg at 2.36 Å. One Mg lies 0.94 Å from a 2-fold site of Cu, with 3 O at 1.91 to 2.12 Å and 1 Cl at 2.36 Å. A 4-fold site of O is empty, 1.66 Å from the O, 1.43 Å from the Cl and 2.07 Å from the Mg. A 4-fold site of O is empty, 2.15 Å from the O, 4.68 Å from the Cl and 2.86 Å from the Mg. The two empty sites are 3.68 Å apart. Of the host's other atoms, these have drawn together: Cu–Cu from 3.00 to 2.43 Å, Cu–Cu from 3.00 to 2.51 Å, Cu–Cu from 3.00 to 2.43 Å, Cu–Cu from 3.00 to 2.48 Å and Cu–Cu from 3.00 to 2.47 Å, and 1 more pairs."}}, {"method": "HSE06", "charge": -1, "stable_for_fermi_levels_eV": [1.76, 2.03], "net_spin_μB": 1, "structure": "One O lies between the sites, with 4 Cu at 1.85 to 2.25 Å and 1 Mg at 1.91 Å. One Cl lies between the sites, with 3 Cu at 2.27 to 2.73 Å, 1 Mg at 2.34 Å and 1 O at 2.91 Å. One Mg lies 0.94 Å from a 2-fold site of Cu, with 3 O at 1.91 to 2.10 Å and 1 Cl at 2.34 Å. A 4-fold site of O is empty, 1.79 Å from the O, 1.46 Å from the Cl and 2.12 Å from the Mg. A 4-fold site of O is empty, 2.07 Å from the O, 4.61 Å from the Cl and 2.94 Å from the Mg. The two empty sites are 3.68 Å apart. Of the host's other atoms, these have drawn together: Cu–Cu from 3.00 to 2.45 Å, Cu–Cu from 3.00 to 2.49 Å, Cu–Cu from 3.00 to 2.44 Å, Cu–Cu from 3.00 to 2.51 Å and Cu–Cu from 3.00 to 2.42 Å, and 3 more pairs. Its largest moments, in μB, are 0.29 on Cu, 0.10 on Cu and 0.10 on Cu.", "energy_eV": {"HSE06": 4187.463}, "of_which_Kumagai_Oba_correction_eV": 0.147, "nearest_atoms": ["O 0.23 0.27 0.94", "Cl -1.24 0.45 -1.68", "Mg 0.85 -0.14 -0.82", "Cu 2.17 -0.64 1.37", "Cu 0.35 -2.49 1.19", "Cu 0.30 -0.71 2.97", "Cu 2.03 -2.49 2.94", "Cu -1.49 -0.39 1.18", "Cu -0.32 2.19 0.78", "O 1.20 -1.39 -2.27", "Cu -2.05 2.44 -0.93", "O 2.78 0.56 -0.37", "Cu -2.20 -0.48 -3.79", "Cu -1.99 4.04 0.90"], "next_state_found": {"method": "HSE06", "higher_by_eV": {"HSE06": 0.02}, "net_spin_μB": 1, "structure": "One Cu lies between the sites, with 1 Cl at 2.20 Å, 6 Cu at 2.35 to 2.89 Å, 1 Mg at 2.79 Å and 1 O at 2.88 Å. One Mg lies between the sites, with 3 O at 1.94 to 2.07 Å and 1 Cl at 2.44 Å. One Cl lies between the sites, with 4 Cu at 2.20 to 2.61 Å, 1 Mg at 2.44 Å and 1 O at 2.80 Å. A 2-fold site of Cu is empty, 1.51 Å from the Cu, 1.90 Å from the Mg and 1.16 Å from the Cl. A 4-fold site of O is empty, 1.32 Å from the Cu, 2.93 Å from the Mg and 1.77 Å from the Cl. A 2-fold site of Cu is empty, 3.57 Å from the Cu, 1.23 Å from the Mg and 3.39 Å from the Cl. Of the host's other atoms, these have drawn together: Cu–Cu from 3.00 to 2.48 Å, Cu–Cu from 3.00 to 2.44 Å and Cu–Cu from 3.00 to 2.48 Å. Its largest moments, in μB, are 0.10 on Cu and 0.10 on Cu."}}, {"method": "HSE06", "charge": -2, "stable_for_fermi_levels_eV": null, "net_spin_μB": 0, "structure": "One O lies between the sites, with 3 Cu at 1.88 to 2.05 Å and 1 Mg at 1.91 Å. One Cl lies between the sites, with 5 Cu at 2.34 to 2.91 Å, 1 Mg at 2.35 Å and 3 O at 2.87 to 3.02 Å. One Mg lies between the sites, with 3 O at 1.91 to 2.03 Å and 1 Cl at 2.35 Å. A 2-fold site of Cu is empty, 2.37 Å from the O, 1.33 Å from the Cl and 1.12 Å from the Mg. A 4-fold site of O is empty, 1.97 Å from the O, 1.48 Å from the Cl and 2.29 Å from the Mg. A 4-fold site of O is empty, 1.95 Å from the O, 4.41 Å from the Cl and 2.98 Å from the Mg. Of the host's other atoms, these have drawn together: Cu–Cu from 3.00 to 2.52 Å, Cu–Cu from 3.00 to 2.50 Å, Cu–Cu from 3.00 to 2.42 Å, Cu–Cu from 3.00 to 2.41 Å and Cu–Cu from 3.00 to 2.46 Å, and 5 more pairs. Of the host's other atoms, these have drawn apart: O–Cu from 1.84 to 2.81 Å.", "energy_eV": {"HSE06": 4189.842}, "of_which_Kumagai_Oba_correction_eV": 0.67}], "search": {"charges_tried": [-2, -1, 0, 1, 2, 3, 4], "r2SCAN_relaxations_in_the_small_cell": 425, "r2SCAN_relaxations_in_the_main_cell": 55, "HSE06_relaxations": 23}, "host_crystal": {"lattice": "relaxed in r²SCAN", "primitive_cell_Å": ["4.2457 0.0000 0.0000", "0.0000 4.2457 0.0000", "0.0000 0.0000 4.2457"], "atoms_Å": ["Cu 0.0000 0.0000 0.0000", "Cu 0.0000 2.1228 2.1228", "Cu 2.1228 2.1228 0.0000", "Cu 2.1228 0.0000 2.1228", "O 1.0614 1.0614 1.0614", "O 3.1842 3.1842 3.1842"], "static_permittivity_in_r2SCAN_xx_yy_zz": [9.2, 9.2, 9.2], "supercells": {"small": {"atoms": 72, "nearest_image_Å": 10.4}, "main": {"atoms": 120, "nearest_image_Å": 12.7, "matrix": [[-2, 1, 2], [2, -2, 1], [2, 1, 2]], "k_point": [0.23, -0.23, 0.25]}, "large": {"atoms": 240, "nearest_image_Å": 15.9}}}, "notes_on_the_results": {"notes_with_values_in_HSE06_unless_they_name_another_method": ["Cl_O–Mg_Cu(0) is metastable: in HSE06 the same atoms are 0.24 eV lower as another defect, which isn't counted and wasn't itself searched. There: One Cu lies between the sites, with 1 Cl at 2.19 Å, 6 Cu at 2.32 to 2.72 Å, 1 O at 2.53 Å and 1 Mg at 2.96 Å. One Mg lies between the sites, with 3 O at 1.95 to 2.06 Å and 1 Cl at 2.43 Å. One Cl lies 0.92 Å from a 2-fold site of Cu, with 4 Cu at 2.19 to 2.74 Å, 1 Mg at 2.43 Å and 1 O at 2.74 Å. A 4-fold site of O is empty, 1.31 Å from the Cu, 3.07 Å from the Mg and 1.84 Å from the Cl. A 2-fold site of Cu is empty, 3.55 Å from the Cu, 1.25 Å from the Mg and 3.39 Å from the Cl. The two empty sites are 3.52 Å apart. Of the host's other atoms, these have drawn together: Cu–Cu from 3.00 to 2.45 Å and Cu–Cu from 3.00 to 2.45 Å.", "In HSE06, for Fermi levels from 1.93 to 2.03 eV, the atoms of Cl_O–Mg_Cu are lowest at the charge -2, by up to 0.17 eV, with an atom on or near another's site. That is taken as another defect and isn't counted, so the charges that are given as stable there are only metastable. There: One Cu lies 0.99 Å from a 4-fold site of O, with 1 O at 1.96 Å and 5 Cu at 2.36 to 2.53 Å. One O lies between the sites, with 3 Cu at 1.81 to 2.21 Å and 1 Mg at 1.89 Å. One Cl lies between the sites, with 1 Mg at 2.36 Å, 5 Cu at 2.46 to 3.02 Å and 3 O at 2.95 to 3.09 Å. One Mg lies between the sites, with 3 O at 1.89 to 2.00 Å and 1 Cl at 2.36 Å. A 2-fold site of Cu is empty, 4.13 Å from the Cu, 2.51 Å from the O and 1.14 Å from the Cl. A 4-fold site of O is empty, 4.19 Å from the Cu, 2.34 Å from the O and 1.59 Å from the Cl. A 2-fold site of Cu is empty, 1.70 Å from the Cu, 1.93 Å from the O and 3.79 Å from the Cl. Of the host's other atoms, these have drawn together: Cu–Cu from 3.00 to 2.42 Å, Cu–Cu from 3.00 to 2.39 Å, Cu–Cu from 3.00 to 2.41 Å, Cu–Cu from 3.00 to 2.48 Å and Cu–Cu from 3.00 to 2.39 Å, and 1 more pairs.", "Cl_O(-1) has more of the host's atoms off their sites than at +1, so its further carriers may be held by the rearranged host as much as by the defect.", "Mg_Cu(-1) has more of the host's atoms off their sites than at +1, so its further carriers may be held by the rearranged host as much as by the defect."]}, "run_times": ["search of many r²SCAN relaxations, four at a time, in the small cell, 11 runs (72 atoms): 1,324 to 2,739 s each on 16 vCPUs (AMD EPYC).", "r²SCAN relaxation, in the main cell, 56 runs: 57 to 291 s each on 8 vCPUs (AMD EPYC, Intel Xeon).", "HSE06 band edges, in the primitive cell (6 atoms): 10 s on 32 vCPUs (AMD EPYC).", "r²SCAN band edges, in the primitive cell, 2 runs (6 atoms): 4 to 7 s each on 32 vCPUs (AMD EPYC).", "HSE06 relaxation, in the main cell, 24 runs: 5 to 23 s each on one H100.", "r²SCAN relaxation, in the large cell, 5 runs: 5 to 12 s each on one H100."]}